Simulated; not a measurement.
{"formula": "Cs12O3Cl5", "space_group": "P-62m", "property": "orbital make-up of the electronic states", "method": {"name": "r²SCAN+rVV10, with Löwdin's projections of the states", "program": "our DFT code", "known_error": "In our tests on 61 crystals, our DFT code and VASP agreed within 0.05 eV on a centre and 1 point on a share nine times in ten, but another choice of orbitals often changes a share by 10 to 60% of itself, and typically moves a centre by 0.1 eV, or by 0.3 for an early metal's d and 0.7 for a metal's p."}, "notes": ["Our DFT code projects the states on free atoms' orbitals, made orthogonal by Löwdin's method, and our own script averages over energy, so counts and shares are approximate.", "A shell's centre is the mean energy of the middle 80% of its filled states, over all its element's atoms, and its marks are the means around their 10% and 90% points. Its count includes its share of the bonds, so a formally empty shell has one too.", "What a shell has below the lowest energy that is counted, as in the 2s bands of N, O and F, is left out, so its count can be short.", "Energies are from the Fermi level, and states are counted down to −12 eV, or −17 for Cs 5p. A shell may have gaps between its marks, so its centre is a mean and needn't be a level. Weight in a distant band can pull a mark far out, and the centre too.", "Densities of states are of both spins, and are converged to about 5%, except beside narrow peaks and in dips. Those at the Fermi level are averaged over about 0.1 eV, so beside a steep edge they take in its tail.", "The empty d shell of Cs isn't projected on, though those of Ca, Sr and Ba are. So the other atoms' figures take in part of that weight, and can read up to about a fifth higher than they would beside one of those three.", "These states are calculated without spin–orbit coupling, which would split Cs 5p.", "The remaining notes are on the crystal's structure and ground state.", "Without a U, r²SCAN+rVV10 can turn an insulating oxide or halide with moments into a metal.", "r²SCAN+rVV10 can give a metal moments that are too large, or that the real one lacks, and can choose the wrong order."], "caution": "Some of these results are doubtful; see the notes after them.", "structure": {"cell": {"a": 13.809, "c": 4.575}, "sites": [["Cs", "3f", 0.1851, 0, 0], ["Cs", "3f", 0.4635, 0, 0], ["Cs", "6k", 0.2104, 0.7716, 0.5], ["O", "3g", 0.3401, 0, 0.5], ["Cl", "2c", "1/3", "2/3", 0], ["Cl", "3f", 0.711, 0, 0]], "relaxed_in": "r²SCAN+rVV10", "starting_structure": "a calculated one from the Alexandria database"}, "values": {"filled_shells": {"Cs 5p": {"electrons_per_atom": 5.9, "centre_eV": -11.05, "lower_mark_eV": -11.6, "upper_mark_eV": -10.6}, "O 2p": {"electrons_per_atom": 5.4, "centre_eV": -2.54, "lower_mark_eV": -3.0, "upper_mark_eV": -2.4}, "Cl 3p": {"electrons_per_atom": 5.8, "centre_eV": -5.85, "lower_mark_eV": -6.1, "upper_mark_eV": -5.6}}, "states_at_the_fermi_level_per_eV_per_atom": 0.098, "mean_states_per_eV_per_atom_in_ranges_from_the_fermi_level": {"−1.5 to 0 eV": 0.032, "−0.3 to 0 eV": 0.087, "0 to 0.3 eV": 0.071, "0 to 1.5 eV": 0.6}, "shares_at_the_fermi_level_percent": {"O 2p": 2, "Cl 3p": 1, "the rest": 97}, "states_at_the_fermi_level_per_eV_per_atom_of_its_element": {"O 2p": 0.012, "Cl 3p": 0.003}}, "ground_state": {"method": "r²SCAN+rVV10", "program": "our DFT code", "energy_above_hull_meV_per_atom": 32, "magnetic_order": "ferromagnetic", "kind_of_order_is_decided_in_this_method": false}, "notes_on_the_results": {"notes": ["Within 1.5 eV of the Fermi level the density of states, per eV and atom and averaged over about 0.1 eV, is highest (1.20) at +1.15 eV. Unaveraged, it is under 0.002, as in a gap or a very light band, from about −2.32 to −0.77 eV.", "The rest of the states lies in shells that aren't named, such as most elements' outer s, or in no orbital, as between the atoms. At the Fermi level it is so large that the named shells are a poor description. Most metals' empty p shells aren't projected on, so their neighbours' counts and shares take in part of that weight.", "The remaining notes are on the crystal's structure and ground state.", "The magnetic order is undecided, since no order with opposed spins was tried."]}, "run_times": {"this_property": ["Our DFT code, r²SCAN+rVV10 single point with density of states (20 atoms, 72 k-points, 504-point k-mesh for the density of states, spin-polarised): 5.0 min on 16 vCPUs (Intel Xeon)."]}}